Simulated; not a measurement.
{"formula": "Mn2Ta2O7", "space_group": "C2/m", "property": "electric field gradients and quadrupole couplings", "method": {"name": "r²SCAN+U (U = 1.7 eV on Mn)", "program": "dft", "known_error": "In our tests on 74 crystals, none a known magnet or with a U, 83 quadrupole couplings lay typically 10% from the measured ones, but small ones can be far off, and in four salts with nearly degenerate d orbitals Fe's Mössbauer splittings were mostly 1.6 to 3 times too large."}, "notes": ["The gradients are for atoms at rest. Vzz is the tensor's principal value of largest size. A coupling is the size of eQVzz/h, for the isotope's tabulated quadrupole moment Q (Stone, IAEA, INDC(NDS)-0833, 2021). A site's number counts its element's sites in the structure's order.", "Spin–orbit coupling is left out, which can move the gradients at and beside Ta. In our tests it moved some heavy elements' by next to nothing, and Bi's in Bi₂Se₃ by over half.", "The gradients are those of the magnetic state, whose order, uneven filling of the orbitals or slight distortion can give a site a gradient or an asymmetry that the structure's symmetry forbids. Where it makes a site's atoms differ, the largest is given. An NQR line leaves out the hyperfine field of that order, which would split it.", "The remaining notes are on the crystal's structure and ground state.", "In our tests on oxides of divalent Mn or Ni, the gap in r²SCAN with a U was mostly too narrow, by up to 1.8 eV.", "r²SCAN+U can choose the wrong magnetic order, or give one to a crystal that really has none."], "caution": "Some of these results are doubtful; see the notes after them.", "structure": {"cell": {"a": 6.615, "b": 9.021, "c": 5.372, "beta": 100.66}, "sites": [["Mn", "4g", 0, 0.3095, 0], ["Ta", "4i", 0.256, 0, 0.391], ["O", "2c", 0, 0, 0.5], ["O", "4i", 0.4368, 0, 0.7174], ["O", "8j", 0.2263, 0.1715, 0.2019]], "relaxed_in": "r²SCAN+U (U = 1.7 eV on Mn)", "starting_structure": "a calculated one from the Alexandria database"}, "values": {"sites": {"Mn": {"Vzz_1e21_V_per_m2": -3.06, "asymmetry": 0.63, "Vzz_axis": "at 38° to its shortest bond (to O)", "isotope": "55Mn", "quadrupole_coupling_size_MHz": 24.4, "highest_NQR_line_MHz": 6.87}, "Ta": {"Vzz_1e21_V_per_m2": -6.0, "asymmetry": 1.0, "isotope": "181Ta", "quadrupole_coupling_size_MHz": 460, "highest_NQR_line_MHz": 88.1}, "O1": {"Vzz_1e21_V_per_m2": 1.48, "asymmetry": 0.85, "isotope": "17O", "quadrupole_coupling_size_MHz": 0.915, "highest_NQR_line_MHz": 0.248}, "O2": {"Vzz_1e21_V_per_m2": 1.5, "asymmetry": 0.58, "isotope": "17O", "quadrupole_coupling_size_MHz": 0.931, "highest_NQR_line_MHz": 0.264}, "O3": {"Vzz_1e21_V_per_m2": 1.78, "asymmetry": 0.6, "isotope": "17O", "quadrupole_coupling_size_MHz": 1.1, "highest_NQR_line_MHz": 0.311}}}, "ground_state": {"method": "r²SCAN+U", "program": "dft", "energy_above_hull_meV_per_atom": 65, "magnetic_order": "antiferromagnetic"}, "notes_on_the_results": {"notes": ["By Löwdin's projections, Mn's d orbitals hold 5.20 electrons, and dxy + dx²−y² − (dxz + dyz)/2 − dz² is −0.01, with z along the axis of Vzz. These counts move charge from anions to cations, so they compare only between sites with like neighbours, and to about 0.03 electron. A positive imbalance makes Vzz more positive, but uneven p orbitals, which aren't counted, often outweigh it.", "Where the asymmetry is near 1, Vzz's sign and axis say little.", "The remaining notes are on the crystal's structure and ground state.", "Learned potentials relaxed some other structures of this formula and put them higher, and DFT didn't calculate them, so one may still be lower."]}, "run_times": {"this_property": ["r²SCAN+U single point with electric field gradients (22 atoms, 144 k-points, spin-polarised): 20 s on 16 vCPUs (AMD EPYC).", "r²SCAN+U single point (22 atoms, 144 k-points, spin-polarised): 32 s on 16 vCPUs (AMD EPYC).", "Together these used 14 vCPU-minutes."]}}